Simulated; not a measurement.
{"formula": "Rb2MgU2Se6", "space_group": "C2/m", "property": "relaxed structure and formation energy", "method": {"name": "r²SCAN+rVV10", "program": "dft", "known_error": "On compounds of Pa to Cm in our tests, with or without rVV10, it missed over 50 measured formation enthalpies by 0.07 to 0.08 eV per atom and 147 volumes by 2.2% on average. Its competing phases and elements may have used any of our builds. Put on one zero, their energies agreed within 0.13 meV per atom in nine of ten, but about one magnetic run in fifty ended in another state."}, "notes": ["A learned potential took the relaxation's first steps, and DFT finished it. No distortion of lower symmetry was looked for, except any that an order of spins or orbitals brings, so the crystal may be unstable against one.", "The values with spin–orbit coupling rest on a further run, with no atom moved and the spins started along c. All the others leave it out. With Pa to Cm we haven't tested the coupling's effect on the formation energy against measurement, and it can differ much between functionals and between programs.", "The hull is built from a list of measured and predicted phases of these elements, in the same method. Most of those were relaxed by a learned potential and then loosely by DFT, which in a few left the potential's cell as it was.", "In our tests the cohesive energies of Th to Cm missed by up to 1 eV per atom.", "A label such as Se1 counts that element's sites, in the structure's order.", "The formation energy is relative to bcc Rb, hcp Mg, α-U and trigonal Se.", "Our list of phases has no other structure of this formula, so none was compared.", "A partly filled 5f shell has several states in r²SCAN, and a calculation can end in one that is up to 0.1 eV per atom above the lowest, with another gap and another ranking of the magnetic orders.", "The moments on uranium are the spins alone, without the orbital moment, which opposes the spin and is usually as large or larger. The real moments on uranium, and their order, may be quite different, or they may vanish.", "Uranium has no stable isotope, so this crystal is radioactive.", "Its two gaps alone don't show whether spin–orbit coupling has inverted the bands.", "r²SCAN+rVV10 can give a metal moments that are too large, or that the real one lacks, and can choose the wrong order."], "caution": "Some of these results are doubtful; see the notes after them.", "structure": {"cell": {"a": 7.113, "b": 12.3, "c": 8.396, "beta": 106.25}, "sites": [["Rb", "4g", 0, 0.165, 0], ["Mg", "2c", 0, 0, 0.5], ["U", "4h", 0, 0.3336, 0.5], ["Se", "4i", 0.267, 0, 0.3101], ["Se", "8j", 0.2299, 0.1663, 0.6926]], "relaxed_in": "r²SCAN+rVV10", "before_relaxation": {"source": "a calculated one from the Alexandria database", "space_group": "C2/m", "cell": {"a": 7.143, "b": 12.394, "c": 8.531, "beta": 105.96}, "sites": [["Rb", "4g", 0, 0.1652, 0], ["Mg", "2c", 0, 0, 0.5], ["U", "4h", 0, 0.3337, 0.5], ["Se", "4i", 0.2683, 0, 0.3127], ["Se", "8j", 0.2287, 0.1668, 0.6888]]}}, "values": {"formation_energy_eV_per_atom": -1.536, "energy_above_hull_meV_per_atom": 18, "cohesive_energy_eV_per_atom": 4.42, "band_gap_eV": 0.0, "states_at_fermi_level_per_eV_per_atom": 0.24, "unenhanced_sommerfeld_coefficient_mJ_per_K2_per_mol_of_atoms": 0.56, "density_g_per_cm3": 5.39, "volume_Å3_per_atom": 32.06, "magnetic_order": "ferromagnetic", "kind_of_order_is_decided_in_this_method": false, "net_moment_μB_per_formula_unit": 4.0, "formation_energy_with_spin_orbit_eV_per_atom": -1.542, "band_gap_with_spin_orbit_eV": 0.07, "dimensions_of_bonding": 3, "is_polar": false, "nearest_neighbours_Å": {"Mg–Se": 2.8, "U–Se": 2.83, "Rb–Se": 3.42}, "neighbours": {"Rb": "6 Se (2 at 3.42, 2 at 3.43 and 2 at 3.45 Å)", "Mg": "6 Se (2 at 2.80 and 4 at 2.83 Å) [MgSe₆ octahedron]", "U": "6 Se (2 at 2.83 and 4 at 2.84 Å) [USe₆ octahedron, angles 86 to 94°]", "Se1": "1 Mg at 2.80 Å, 2 U at 2.83 Å and 2 Rb at 3.43 Å", "Se2": "1 Mg at 2.83 Å, 2 U at 2.84 Å and 2 Rb at 3.42 and 3.45 Å"}, "lowest_mixture_of_other_formulas": [{"formula": "Rb2U2Se5", "space_group": "Cmce", "share_of_atoms": 0.818, "formation_energy_eV_per_atom": -1.573, "structure_is_from": "Alexandria"}, {"formula": "MgSe", "space_group": "Fm-3m", "share_of_atoms": 0.182, "formation_energy_eV_per_atom": -1.473, "structure_is_from": "the Materials Project"}], "energy_above_that_mixture_meV_per_atom": 18}, "notes_on_the_results": {"notes": ["The states at the Fermi level are averaged over about 0.1 eV. Its bands overlap so little that this average may be what gives it most of them, so they and the Sommerfeld coefficient are only rough.", "Through its 6 Se, Mg shares edges with 6 U. Through its 6 Se, U shares edges with 3 Mg and 3 U. That count leaves out Rb.", "The relaxed crystal is itself among the listed phases, one from Alexandria.", "The magnetic order is undecided, since the lowest states are too close to rank with confidence.", "Any gap is under 0.05 eV, as the valence and conduction bands touch or nearly do. They are at most 0.01 eV apart. r²SCAN puts the filled 5f levels of uranium too high and the empty ones too low, which can close a gap, and then makes its magnetic order unreliable."]}, "run_times": {"relaxation_and_ground_state": ["The learned potential PET-OMat, first guess at the structure, which DFT may not use (11 atoms): 9 s on 4 vCPUs (Intel Xeon).", "r²SCAN+rVV10 single point (11 atoms, 30 k-points, spin-polarised): 42 s on 4 vCPUs (Intel Xeon).", "r²SCAN+rVV10 single point, 21 runs: from 10 s (11 atoms, 180 k-points, spin-polarised, light settings) to 1.7 min (44 atoms, 48 k-points, spin-polarised, light settings) on 16 vCPUs, summing to 12 min.", "r²SCAN+rVV10 relaxation, 3 runs (spin-polarised): from 77 s (11 atoms, 48 k-points, 6 steps) to 2.5 min (22 atoms, 30 k-points, 6 steps) on 16 vCPUs (AMD EPYC), summing to 5.3 min.", "r²SCAN+rVV10 single point with band energies, 3 runs (11 atoms, 288 k-points, spin-polarised): from 25 s (bands at 22 k-points) to 71 s (bands at 56 k-points) on 16 vCPUs, summing to 2.2 min.", "r²SCAN+rVV10 single point with density of states (11 atoms, 48 k-points, 384-point k-mesh for the density of states, spin-polarised): 70 s on 16 vCPUs (Intel Xeon).", "r²SCAN+rVV10+SOC single point with density of states (11 atoms, 48 k-points, 384-point k-mesh for the density of states): 3.2 min on 16 vCPUs (AMD EPYC).", "r²SCAN+rVV10+SOC single point with band energies, 2 runs (11 atoms, 48 k-points): 33 s (with a search for the band edges over many further k-points) and 45 s (bands at 18 k-points) on 16 vCPUs.", "Together these used 6.8 vCPU-hours."]}}